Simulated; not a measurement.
{"material": "amorphous Hf₀.₈Nb₀.₂O₂.₁ on GaN", "family": "amorphous insulators on GaN and silicon carbide", "design": {"channel": "GaN", "host": "Hf", "guest": "Nb", "share": 0.2, "nitrogen": 0}, "what": "one cell of amorphous Hf₀.₈Nb₀.₂O₂.₁", "formula": "Hf24Nb6O63", "method": "Quenched from the melt with the learned potential PET-MAD, which also gave the vibrations, and relaxed with its cell in r²SCAN (our DFT code). The gap with vibrations is from one snapshot, so its difference from the gap at rest is noisy. A gap is at Γ. It passes over one filled level for every 20 anions, and up to as many empty ones that are spread over fewer than ten atoms. The optical permittivity is from r²SCAN in VASP.", "check_against_measurements": {"summary": "Barriers for holes were compared with 18 photoemission values from three groups, mostly of simple oxides on GaN. A change of insulator within one group's values was 0.63 eV off, against 1.03 eV for predicting no change, but among the metal oxides alone it was hardly better than predicting no change. Barriers for electrons failed the same check (1.6 eV off, no better than no change), and oxynitrides, the interface's own dipole and the other properties are unchecked.", "properties": {"barrier for holes": {"bar": "missed, with an error in a change of 0.63 eV, where 0.5 was allowed and predicting no change gives 1.03", "least_change_taken_as_resolved": "0.65 eV"}}, "failed": {"barrier for electrons": "an error in a change of 1.63 eV, against a bar of 0.50 and 1.60 for predicting no change"}}, "known_limit": "Against 12 measured cases on GaN and SiC, ten of this method's conduction edges were within about 0.8 eV, as often high as low. MgO's was about 3 eV too low, and that of an oxide of Al and Ti 1.5 eV too high. So a change in the barrier for electrons between insulators was no better than predicting none.", "caveats": ["By our own rule, a cell is partly crystallised if its cations' strongest Bragg peak is over half a perfect crystal's. Glassy ones have 0.15 to 0.4 of it, and some lie between.", "The hybrid's gaps of these glasses can miss those of real films by about 2 eV either way. Silica's is 9.9 eV against a measured 8.9 (Afanas'ev and Stesmans, 2000), and MgO's barriers on GaN are 2.3 eV for holes and 0.1 for electrons, against a measured 1.2 and 2.8 (Supardan and colleagues, 2019)."], "quench_ps": 13.8, "partly_crystallised": false, "density_g_cm3": 7.772, "optical_permittivity_zz": 4.202, "gap_ev": {"r2scan": 4.047, "hse06": 5.068, "dielectric_dependent_pbe0": 5.727, "dielectric_dependent_pbe0_with_vibrations": 5.298}, "cations": {"Hf": {"anions_around": 6.208, "median_bond_angstrom": 2.103}, "Nb": {"anions_around": 6.167, "median_bond_angstrom": 1.99}}, "largest_force_left_ev_angstrom": 0.037, "structure_from_learned_potential": {"lattice_angstrom": [[10.896, 0.0, 0.0], [0.0, 10.896, 0.0], [0.0, 0.0, 10.896]], "sites_fractional": [["O", 0.3464, 0.9872, 0.8844], ["O", 0.9022, 0.8391, 0.2236], ["O", 0.7463, 0.4092, 0.1217], ["Hf", 0.8073, 0.6954, 0.1876], ["O", 0.0901, 0.9845, 0.6416], ["Hf", 0.2266, 0.4904, 0.824], ["Hf", 0.9585, 0.4403, 0.6973], ["Hf", 0.0237, 0.9376, 0.128], ["O", 0.5312, 0.5894, 0.5896], ["O", 0.8042, 0.0571, 0.804], ["O", 0.2498, 0.434, 0.2236], ["O", 0.8441, 0.3045, 0.7746], ["O", 0.465, 0.5515, 0.3253], ["Hf", 0.5346, 0.4948, 0.743], ["Hf", 0.5633, 0.9234, 0.5301], ["O", 0.4845, 0.1811, 0.8653], ["O", 0.9335, 0.5974, 0.0951], ["O", 0.2055, 0.7756, 0.5142], ["O", 0.0772, 0.0381, 0.9617], ["Hf", 0.7173, 0.1779, 0.675], ["Hf", 0.3727, 0.6804, 0.5814], ["O", 0.8926, 0.5239, 0.8542], ["O", 0.1434, 0.5635, 0.98], ["O", 0.1576, 0.9396, 0.2512], ["O", 0.7738, 0.7636, 0.9932], ["O", 0.6696, 0.3867, 0.3584], ["O", 0.4452, 0.2983, 0.5138], ["Nb", 0.7883, 0.6848, 0.5168], ["O", 0.7336, 0.71, 0.6758], ["O", 0.2447, 0.35, 0.9667], ["Hf", 0.7738, 0.4074, 0.9351], ["O", 0.1974, 0.3004, 0.4504], ["O", 0.3797, 0.1437, 0.0986], ["O", 0.1483, 0.6717, 0.269], ["O", 0.6422, 0.8247, 0.1997], ["Hf", 0.8466, 0.4042, 0.4104], ["O", 0.157, 0.2119, 0.188], ["O", 0.0604, 0.116, 0.4304], ["O", 0.9439, 0.8098, 0.7909], ["O", 0.5318, 0.0379, 0.3977], ["Nb", 0.5385, 0.1648, 0.0204], ["O", 0.7311, 0.9525, 0.6026], ["O", 0.2824, 0.537, 0.5239], ["O", 0.6253, 0.6101, 0.1746], ["Nb", 0.523, 0.7181, 0.2893], ["Hf", 0.3398, 0.4157, 0.4059], ["Nb", 0.0761, 0.251, 0.3291], ["O", 0.6304, 0.1985, 0.2045], ["O", 0.8923, 0.2421, 0.3049], ["O", 0.3865, 0.7742, 0.2114], ["Hf", 0.8045, 0.2223, 0.1464], ["Hf", 0.9303, 0.1479, 0.9089], ["O", 0.9329, 0.766, 0.5275], ["Hf", 0.0787, 0.8038, 0.6463], ["Hf", 0.5783, 0.4324, 0.2037], ["Hf", 0.9956, 0.6733, 0.9173], ["O", 0.3804, 0.3958, 0.7635], ["O", 0.0482, 0.1643, 0.7719], ["Hf", 0.7701, 0.8732, 0.7619], ["O", 0.5512, 0.0963, 0.6376], ["Hf", 0.2432, 0.8079, 0.3313], ["Hf", 0.5734, 0.2139, 0.3942], ["O", 0.8184, 0.5934, 0.3502], ["Nb", 0.6155, 0.832, 0.0204], ["Hf", 0.0962, 0.5388, 0.1703], ["Hf", 0.1831, 0.0179, 0.8118], ["Hf", 0.1047, 0.1888, 0.5979], ["O", 0.6542, 0.7716, 0.4328], ["O", 0.2099, 0.8306, 0.7819], ["O", 0.8817, 0.067, 0.0842], ["O", 0.3634, 0.6303, 0.7722], ["Hf", 0.3997, 0.8263, 0.8335], ["O", 0.9265, 0.2997, 0.0141], ["O", 0.7332, 0.2204, 0.5024], ["Nb", 0.312, 0.302, 0.1111], ["O", 0.0828, 0.6101, 0.7444], ["O", 0.2692, 0.1425, 0.6802], ["O", 0.0638, 0.8005, 0.0247], ["O", 0.8387, 0.5143, 0.5686], ["Hf", 0.4301, 0.2273, 0.6919], ["O", 0.6359, 0.5154, 0.8882], ["O", 0.4803, 0.3558, 0.0588], ["O", 0.7035, 0.2287, 0.97], ["O", 0.4716, 0.7496, 0.9885], ["O", 0.4421, 0.3106, 0.2841], ["O", 0.0123, 0.4315, 0.3047], ["O", 0.6067, 0.3269, 0.7061], ["O", 0.4254, 0.7904, 0.4317], ["O", 0.603, 0.8688, 0.8392], ["O", 0.1297, 0.3776, 0.7168], ["O", 0.4439, 0.8489, 0.6555], ["O", 0.5942, 0.0031, 0.0378], ["O", 0.9676, 0.3199, 0.5431]]}, "structure_after_r2scan": {"lattice_angstrom": [[10.83, -0.356, 0.103], [-0.356, 10.559, 0.577], [0.103, 0.577, 10.972]], "sites_fractional": [["O", 0.3374, 0.9886, 0.8222], ["O", 0.9415, 0.8529, 0.2048], ["O", 0.7441, 0.4317, 0.1112], ["Hf", 0.8277, 0.7194, 0.1713], ["O", 0.1205, 0.9691, 0.6198], ["Hf", 0.2212, 0.4615, 0.8324], ["Hf", 0.9612, 0.4499, 0.6921], ["Hf", 0.0587, 0.9853, 0.1157], ["O", 0.5393, 0.5828, 0.5831], ["O", 0.7893, 0.063, 0.8514], ["O", 0.2319, 0.4031, 0.2356], ["O", 0.8321, 0.3166, 0.7833], ["O", 0.4769, 0.5472, 0.3224], ["Hf", 0.5224, 0.4748, 0.7417], ["Hf", 0.601, 0.9212, 0.5675], ["O", 0.4599, 0.1767, 0.9042], ["O", 0.9629, 0.6296, 0.0828], ["O", 0.2156, 0.7654, 0.4908], ["O", 0.1068, 0.1023, 0.9502], ["Hf", 0.7156, 0.1749, 0.6973], ["Hf", 0.3728, 0.6646, 0.5723], ["O", 0.9025, 0.5541, 0.8414], ["O", 0.1604, 0.5715, 0.9684], ["O", 0.1931, 0.9445, 0.2314], ["O", 0.7689, 0.785, 0.9852], ["O", 0.6687, 0.389, 0.3444], ["O", 0.4399, 0.2751, 0.525], ["Nb", 0.7765, 0.684, 0.5255], ["O", 0.7238, 0.7575, 0.6632], ["O", 0.2415, 0.3452, 0.9901], ["Hf", 0.7726, 0.43, 0.9277], ["O", 0.1886, 0.2783, 0.4469], ["O", 0.3746, 0.1261, 0.1375], ["O", 0.1938, 0.6671, 0.2364], ["O", 0.6789, 0.8308, 0.2003], ["Hf", 0.8373, 0.4056, 0.4162], ["O", 0.126, 0.1852, 0.1875], ["O", 0.0219, 0.1101, 0.424], ["O", 0.9535, 0.8168, 0.772], ["O", 0.562, 0.0297, 0.4239], ["Nb", 0.5371, 0.1492, 0.0481], ["O", 0.7569, 0.9971, 0.6373], ["O", 0.2838, 0.5112, 0.5272], ["O", 0.6101, 0.6342, 0.1382], ["Nb", 0.556, 0.7238, 0.3015], ["Hf", 0.3426, 0.3959, 0.4163], ["Nb", 0.0646, 0.2554, 0.321], ["O", 0.6263, 0.1919, 0.2123], ["O", 0.8773, 0.2533, 0.3059], ["O", 0.4426, 0.8048, 0.1984], ["Hf", 0.8042, 0.2311, 0.1444], ["Hf", 0.9468, 0.1838, 0.9026], ["O", 0.9356, 0.7536, 0.521], ["Hf", 0.0877, 0.7854, 0.6193], ["Hf", 0.5757, 0.4445, 0.1929], ["Hf", 0.0312, 0.6945, 0.9052], ["O", 0.3602, 0.3683, 0.7661], ["O", 0.9954, 0.104, 0.7456], ["Hf", 0.7824, 0.8829, 0.8018], ["O", 0.5482, 0.078, 0.665], ["Hf", 0.278, 0.8073, 0.3069], ["Hf", 0.5736, 0.2151, 0.4093], ["O", 0.7961, 0.6143, 0.3447], ["Nb", 0.585, 0.8039, 0.0288], ["Hf", 0.11, 0.5381, 0.1576], ["Hf", 0.1496, 0.9899, 0.8124], ["Hf", 0.0825, 0.1619, 0.5875], ["O", 0.6639, 0.7917, 0.4367], ["O", 0.1911, 0.7935, 0.7908], ["O", 0.8991, 0.0907, 0.0822], ["O", 0.3642, 0.6114, 0.7653], ["Hf", 0.3875, 0.8084, 0.8211], ["O", 0.9231, 0.3307, 0.0116], ["O", 0.7305, 0.2459, 0.5185], ["Nb", 0.3157, 0.2874, 0.1309], ["O", 0.1009, 0.5912, 0.705], ["O", 0.2322, 0.1625, 0.6925], ["O", 0.0781, 0.8648, 0.9791], ["O", 0.8144, 0.5085, 0.5729], ["Hf", 0.4122, 0.1827, 0.7273], ["O", 0.63, 0.5239, 0.8696], ["O", 0.4731, 0.3627, 0.0637], ["O", 0.6906, 0.2401, 0.9841], ["O", 0.4299, 0.7319, 0.9868], ["O", 0.4398, 0.3045, 0.2895], ["O", 0.0057, 0.4452, 0.3012], ["O", 0.588, 0.3074, 0.7221], ["O", 0.4348, 0.773, 0.4178], ["O", 0.5907, 0.85, 0.8467], ["O", 0.0762, 0.3455, 0.7954], ["O", 0.4449, 0.8313, 0.6452], ["O", 0.5725, 0.981, 0.0422], ["O", 0.9732, 0.3332, 0.5512]]}, "run_times": ["r²SCAN and HSE06 on the channel's crystal in our DFT code (4 atoms): 11 s on 16 vCPUs (Intel Xeon).", "melt, quench and vibrations of the glass with PET-MAD, 6 runs (93 atoms): 2,270 to 2,633 s each on 4 vCPUs (AMD EPYC).", "r²SCAN relaxation of the glass in our DFT code, 6 runs (93 atoms): 191 to 855 s each on 16 vCPUs (AMD EPYC, Intel Xeon).", "levels of the glass in our DFT code, once with HSE06 and twice with dielectric-dependent PBE0, 6 runs (93 atoms): 351 to 581 s each on 16 vCPUs (AMD EPYC).", "melt and quench of the insulator on the channel with PET-MAD, 10 runs (270 atoms): 647 to 4,005 s each on 16 vCPUs (AMD EPYC, Intel Xeon).", "r²SCAN relaxation of the stack in our DFT code, 10 runs (360 atoms): 388 to 1,574 s each on 16 vCPUs (AMD EPYC, Intel Xeon)."]}